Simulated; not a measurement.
{"formula": "Ni2TaAl", "space_group": "Fm-3m", "property": "phonon-limited electrical resistivity", "method": {"name": "An attempt at harmonic phonons and their coupling to the electrons by linear response in PBEsol, with spin–orbit coupling, and then at the Boltzmann equation, whose result our own script scales to the converged plasma energy", "program": "dft"}, "notes": ["The second relaxation has no spin–orbit coupling.", "It's in PBEsol since we don't run r²SCAN's linear response with spin–orbit coupling.", "The remaining notes are on the crystal's structure and ground state.", "A real form can lie above another if it is made at high pressure or temperature. DFT can also misrank two forms, as r²SCAN puts rutile above anatase, and hcp Co above bcc."], "caution": "Some of these results are doubtful; see the notes after them.", "structure": {"cell": {"a": 5.935}, "sites": [["Ni", "8c", 0.25, 0.25, 0.25], ["Ta", "4a", 0, 0, 0], ["Al", "4b", 0.5, 0.5, 0.5]], "relaxed_in": "r²SCAN", "starting_structure": "a calculated one from the Materials Project"}, "values": {"resistivity_300K_microohm_cm": null}, "ground_state": {"method": "r²SCAN", "program": "dft", "energy_above_hull_meV_per_atom": 13, "magnetic_order": "none"}, "notes_on_the_results": {"notes": ["No value is given. Its phonons are real at the calculated wavevectors but come out imaginary between them, as they do in a crystal that is nearly unstable, or on a mesh that is too coarse. One such is 1.6i meV, which may be a real instability or the interpolation's fault. There were 4 runs, in which the phonons' mesh, the k-points and the Fermi surface's mesh stood for supercells of the following widths. At 13, 38 and 100 Å, some phonons came out imaginary between the calculated wavevectors, and λ was 1.18. At 17, 33 and 117 Å, some phonons came out imaginary between the calculated wavevectors, and λ was 0.93. At 21, 42 and 117 Å, some phonons came out imaginary between the calculated wavevectors, and λ was 1.04. At 25, 50 and 117 Å, some phonons came out imaginary between the calculated wavevectors. No larger mesh was tried, by our limits on a calculation's memory and time. The last run that gave numbers is the one at 21, 42 and 117 Å.", "The run's numbers follow all the same. They may be far off.", "The DFT code relaxed the crystal again in PBEsol, where its volume is 0.8% smaller. Linear response gave its harmonic phonons and their coupling to the electrons, with spin–orbit coupling, on a mesh that stands for a supercell 21 Å wide. The electrons' smearing of 0.4 eV, with which the phonons were calculated, can hide a weak charge-density wave. For the sums over the Fermi surface, the phonons and their coupling were interpolated onto a much denser mesh.", "By the Boltzmann equation, phonons give a perfect crystal 78.9 μΩ cm at 300 K.", "Carriers, in PBEsol: a plasma energy of 4.07 eV, 0.53 states per eV per atom at the Fermi level, and a root mean square speed of 0.39 × 10⁶ m/s.", "Scattering: λ = 1.04, and λ_tr = 1.17 with each collision counted by how much it turns the current. Half of λ_tr comes from phonons under 6.6 meV. The lifetime, by Drude's formula, is 3.75 fs.", "In μΩ cm, the resistivity is 1207 λ_tr over the square of the plasma energy in eV, times 0.99 for how fully 300 K excites the phonons, and times 0.93 for the rest: the current favours the states that scatter least, and the bands change within kT of the Fermi level. With only the temperature and the phonons' excitation changed, as in Ziman's formula, it rises by 0.342% per K at 300 K, and falls to 17.5 μΩ cm at 77 K, where that formula errs high. Half of the resistivity at 77 K comes from phonons under 6.2 meV.", "The mean free path, weighted by the current, is 1.81 nm. That is so short that a real crystal's resistivity would begin to saturate, below this value. A square wire 8 nm wide along an edge of the cubic cell would have 89.6 μΩ cm, if its walls scatter every electron diffusely. Wires in other directions may differ: in our two tests on cubic metals, they gave up to 7% more in NiAl, and about twice as much in ReO₃.", "By Drude's formula, the resistivity is scaled from the plasma energy on the Fermi surface's mesh to the converged one. The mean free path isn't scaled, and its change with the mesh isn't given. With an eighth of the points on the mesh for the Fermi surface, the resistivity comes out 24% higher, and the wire's differs by 23%. That is usually mostly the coarser mesh's own error, and no error bar. The full mesh's density of states is within 3% of the converged one. These numbers are from the run at 21, 42 and 117 Å. The usual correction of the interpolated phonons, from a finer mesh of k-points, couldn't be had, so they are interpolated plainly, which can put λ a fifth or more off.", "The remaining notes are on the crystal's structure and ground state.", "The crystal lies 13 meV per atom above another structure of this formula, one from Alexandria in space group P6_3/mmc."], "on_the_method": {"known_error": "In our tests on 16 heavy metals it gave 0.6 to 1.3 times the measured resistivities, and typically 0.85 times. Those runs had passed the checks that this one failed."}}, "run_times": {"this_property": ["PBEsol single point (4 atoms, 6×6×6 k-mesh): 7 s on 4 vCPUs (AMD EPYC 7R43).", "PBEsol relaxation, 2 runs (4 atoms): 4 s (9×9×9 k-mesh, 5 steps) and 7 s (16×16×16 k-mesh, 4 steps) on 4 vCPUs.", "PBEsol+SOC DFPT electron–phonon coupling with its ground state, Boltzmann resistivity and Eliashberg equations, 3 runs (4 atoms): from 4.6 min (8×8×8 k-mesh, 4×4×4 q-mesh, 28×28×28 fine k- and q-mesh) to 17 min (9×9×9 k-mesh, 3×3×3 q-mesh, 24×24×24 fine k- and q-mesh) on 60 vCPUs (Intel Xeon), summing to 30 min.", "PBEsol+SOC DFPT electron–phonon coupling with its ground state, Boltzmann resistivity and Eliashberg equations, completed despite an imaginary phonon (4 atoms, 12×12×12 k-mesh, 6×6×6 q-mesh, 28×28×28 fine k- and q-mesh): 17 min on 60 vCPUs (Intel Xeon).", "Together these used 47 vCPU-hours."]}}